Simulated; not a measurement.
{"formula": "K2CeNp2S6", "space_group": "C2/m", "property": "Bader charges", "method": {"name": "r²SCAN+rVV10, with Bader's analysis of the density", "program": "our DFT code", "known_error": "In our tests on over 100 crystals, our DFT code's and VASP's mean charges of an element differed by 0.01 e in the median, and by about 0.3 e at most, in perchlorates, where our DFT code's match a calculation with all the electrons."}, "notes": ["A Bader charge is not an oxidation state: in a salt it's usually smaller, and in an alloy it also counts how the atoms share the space.", "Our own script averages the atoms' charges, and gives any maximum of the density on a bond between two like atoms of a non-metal or metalloid to those atoms.", "The values leave out spin–orbit coupling.", "The remaining notes are on the crystal's structure and ground state.", "r²SCAN leaves the 4f electron of trivalent Ce at the Fermi level, which can make an insulator a metal. A partly filled 4f shell has several states in r²SCAN, and a calculation can end in one that is up to 0.1 eV per atom above the lowest.", "A partly filled 5f shell has several states in r²SCAN, and a calculation can end in one that is up to 0.1 eV per atom above the lowest, with another gap and another ranking of the magnetic orders.", "The ground state's moments on neptunium are the spins alone, without the orbital moments that spin–orbit coupling brings. The real moments on neptunium, and their order, may be quite different, or they may vanish.", "r²SCAN puts the filled 5f levels of neptunium too high and the empty ones too low, so the real gap may be much wider than r²SCAN's.", "With spin–orbit coupling a gap in r²SCAN+rVV10 is usually too narrow, so it needn't be nearer the real one than the gap without.", "r²SCAN+rVV10 can choose the wrong magnetic order, or give one to a crystal that really has none."], "caution": "The crystal's structure or ground state is in some doubt; see the notes after the results.", "values": {"mean_charges_e": {"K": 0.82, "Ce": 1.92, "Np": 1.93, "S": -1.24}, "mean_basin_volumes_Å3": {"K": 22.0, "Ce": 19.3, "Np": 20.6, "S": 34.3}}, "structure": {"cell": {"a": 7.088, "b": 12.276, "c": 7.706, "beta": 107.75}, "sites": [["K", "4g", 0, 0.1671, 0], ["Ce", "2c", 0, 0, 0.5], ["Np", "4h", 0, 0.3345, 0.5], ["S", "4i", 0.2639, 0, 0.299], ["S", "8j", 0.2316, 0.1683, 0.6997]], "relaxed_in": "r²SCAN+rVV10", "starting_structure": "a calculated one from the Alexandria database"}, "ground_state": {"method": "r²SCAN+rVV10", "program": "our DFT code", "energy_above_hull_meV_per_atom": 38, "magnetic_order": "ferromagnetic", "kind_of_order_is_decided_in_this_method": false}, "notes_on_the_results": {"notes": ["The basins leave out 3% of the cell, where the density is under 0.001 electrons per bohr³.", "The remaining notes are on the crystal's structure and ground state.", "The magnetic order is undecided, since the lowest states are too close to rank with confidence."]}, "run_times": {"this_property": ["Our DFT code, r²SCAN+rVV10 single point with Bader charges (11 atoms, 162 k-points, spin-polarised): 2.3 min on 16 vCPUs (Intel Xeon)."]}}